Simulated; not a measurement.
{"series": "N as an interstitial at the grain boundaries of RuAl (CsCl type)", "what_changes": "the boundary", "about": "These values are gathered from the members' own records, and the series may have further members that aren't given here. A pair of members is compared in the methods that have both. The methods disagree on it if two put it in opposite orders, each by more than any stated margin, and it's otherwise too close to tell if one is within that margin. Signs are counted likewise. A percentage is null where the mean size is within the margin. Agreement between methods doesn't show that they're right.", "quantities": [{"quantity": "segregation energy, in eV: the guest's lowest form at the boundary less its lowest in the bulk, so negative where it's bound", "methods_and_checks": ["r²SCAN relaxations, from a learned potential's search, with the other methods as single points on those structures, scaled to their own lattices. They're at 0 K, with one guest in a small periodic cell. A guest is kept to its named sort of site, in the bulk too, though it may prefer another. In our tests on 6 cases in conducting compounds, twice the area moved the lowest segregation energy by 0.03 eV on average (3% of the mean size, and at most 0.05 eV), and the change in the work of separation by 0.02 eV on average (2% of the mean size, and at most 0.03 eV). Harder searches on other potentials found a form over 0.05 eV lower, in the bulk or at the boundary, in 1 of 20 random cases, and on the faces in 1 of 20. The wider cells were of NiAl, RuAl and TiN, the searches were in those, ZrN and TaN, and neither had a silicide or an antisite. An added guest in a conducting compound has many forms. Too few measurements could be compared to pass or fail our segregation energies in conducting compounds. Against the only one, a loosely measured free energy in NiAl, r²SCAN bound the guest too strongly, by 438% of the measured size."], "members": [{"member": "Σ3 (112)[1-10] symmetric tilt boundary", "note": "In r²SCAN, at the boundary, the cell without the guest is magnetic, which may be an artefact.", "r²SCAN": -1.01, "PBEsol": -1.06, "RPBE": -0.96}, {"member": "Σ5 (210)[001] symmetric tilt boundary", "r²SCAN": -0.13, "PBEsol": -0.16, "RPBE": -0.13}, {"member": "Σ5 (310)[001] symmetric tilt boundary", "r²SCAN": -0.66, "PBEsol": -0.68, "RPBE": -0.72}, {"member": "Σ7 (321)[-111] symmetric tilt boundary", "r²SCAN": -0.7, "PBEsol": -0.79, "RPBE": -0.7}, {"member": "Σ3 (111)[1-10] symmetric tilt boundary", "r²SCAN": 0.24, "PBEsol": 0.2, "RPBE": 0.16}, {"member": "Σ9 (221)[1-10] symmetric tilt boundary", "r²SCAN": -0.64, "PBEsol": -0.68, "RPBE": -0.65}], "agreement": {"margin": 0.05, "all methods": {"on_each_member's_sign": {"agree": 6, "disagree": 0}, "on_each_pair's_order": {"agree": 12, "disagree": 0, "too_close_to_tell": 3}}, "PBEsol against r²SCAN": {"on_each_member's_sign": {"agree": 6, "disagree": 0}, "on_each_pair's_order": {"agree": 13, "disagree": 0, "too_close_to_tell": 2}, "mean_difference": -0.045, "mean_absolute_difference_as_percent_of_the_mean_size": 8.0, "mean_absolute_difference_in_changes_between_members_as_percent_of_their_mean_size": 5.1}, "RPBE against r²SCAN": {"on_each_member's_sign": {"agree": 6, "disagree": 0}, "on_each_pair's_order": {"agree": 12, "disagree": 0, "too_close_to_tell": 3}, "mean_difference": -0.0167, "mean_absolute_difference_as_percent_of_the_mean_size": 5.9, "mean_absolute_difference_in_changes_between_members_as_percent_of_their_mean_size": 10.5}}}, {"quantity": "change in the ideal work of separation, in eV for each guest, when the boundary is parted into two free faces, with the guest in its lowest form on or just under either face", "methods_and_checks": ["r²SCAN relaxations, from a learned potential's search, with the other methods as single points on those structures, scaled to their own lattices. They're at 0 K, with one guest in a small periodic cell. A guest is kept to its named sort of site, in the bulk too, though it may prefer another. In our tests on 6 cases in conducting compounds, twice the area moved the lowest segregation energy by 0.03 eV on average (3% of the mean size, and at most 0.05 eV), and the change in the work of separation by 0.02 eV on average (2% of the mean size, and at most 0.03 eV). Harder searches on other potentials found a form over 0.05 eV lower, in the bulk or at the boundary, in 1 of 20 random cases, and on the faces in 1 of 20. The wider cells were of NiAl, RuAl and TiN, the searches were in those, ZrN and TaN, and neither had a silicide or an antisite. An added guest in a conducting compound has many forms. Too few measurements could be compared to pass or fail our changes to cohesion in conducting compounds. r²SCAN had the right sign for 0 of 2 guests that mechanical tests find to strengthen NiAl's boundaries, or for 2 of 2 with the guest left where the cut finds it. No other compound was checked."], "members": [{"member": "Σ3 (112)[1-10] symmetric tilt boundary", "note": "In r²SCAN, at the boundary, the cell without the guest is magnetic, which may be an artefact. In r²SCAN, on the faces, the cell without the guest is magnetic, which may be an artefact.", "r²SCAN": -0.53, "PBEsol": -0.73, "RPBE": -0.77}, {"member": "Σ5 (210)[001] symmetric tilt boundary", "note": "In r²SCAN, on the faces, the cell without the guest is magnetic, which may be an artefact.", "r²SCAN": -1.08, "PBEsol": -1.18, "RPBE": -1.29}, {"member": "Σ5 (310)[001] symmetric tilt boundary", "note": "In r²SCAN, PBEsol and RPBE, on the faces, the cell without the guest is magnetic, and the guest can change its moments.", "r²SCAN": -1.05, "PBEsol": -1.44, "RPBE": -1.38}, {"member": "Σ7 (321)[-111] symmetric tilt boundary", "note": "In r²SCAN, on the faces, the cell without the guest is magnetic, which may be an artefact.", "r²SCAN": -0.77, "PBEsol": -0.89, "RPBE": -0.95}, {"member": "Σ3 (111)[1-10] symmetric tilt boundary", "note": "Relaxed again without the guest, the host of the lowest form on the faces ends in another form, 0.62 eV below the clean parted cell in r²SCAN. The guest's energies there count from that host. If it takes that form only once the guest has gone, they're too high by as much. In r²SCAN, PBEsol and RPBE, on the faces, the cell without the guest is magnetic, and the guest can change its moments. So its faces are metastable, and the value of a guest that disturbs them is unsure by up to about 0.8 eV. ", "r²SCAN": -1.87, "PBEsol": -2.09, "RPBE": -2.04}, {"member": "Σ9 (221)[1-10] symmetric tilt boundary", "note": "In r²SCAN, PBEsol and RPBE, on the faces, the cell without the guest is magnetic, and the guest can change its moments. So its faces are metastable, and the value of a guest that disturbs them is unsure by up to about 0.4 eV.", "r²SCAN": -0.55, "PBEsol": -1.16, "RPBE": -1.08}], "agreement": {"margin": 0.05, "all methods": {"on_each_member's_sign": {"agree": 6, "disagree": 0}, "on_each_pair's_order": {"agree": 11, "disagree": 1, "too_close_to_tell": 3}}, "PBEsol against r²SCAN": {"on_each_member's_sign": {"agree": 6, "disagree": 0}, "on_each_pair's_order": {"agree": 11, "disagree": 1, "too_close_to_tell": 3}, "mean_difference": -0.273, "mean_absolute_difference_as_percent_of_the_mean_size": 28.0, "mean_absolute_difference_in_changes_between_members_as_percent_of_their_mean_size": 39.4}, "RPBE against r²SCAN": {"on_each_member's_sign": {"agree": 6, "disagree": 0}, "on_each_pair's_order": {"agree": 12, "disagree": 1, "too_close_to_tell": 2}, "mean_difference": -0.277, "mean_absolute_difference_as_percent_of_the_mean_size": 28.4, "mean_absolute_difference_in_changes_between_members_as_percent_of_their_mean_size": 26.6}}}]}